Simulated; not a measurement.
{"material": "amorphous SiO₂/largely crystalline HfO₂ with an oxide layer of 75% Mg and 25% B", "family": "dipole layers between amorphous silica and largely crystalline hafnia", "design": {"dopant": "Mg", "codopant": "B", "share": 25}, "added_cations_1e14_per_cm2": {"B": 1.81, "Mg": 5.44}, "method": "Learned potentials made this structure. NEP89 quenched the two films, and PET-MAD relaxed them, and then, with every mass set to 25 u, melted the middle of the stack at 5000 K, held it at 3200 K for 4.5 ps, cooled it to 1400 K in 9 ps and then to 100 K, and relaxed it. r²SCAN at 500 eV (PAW, Γ point, dipole correction) then relaxed it for up to 12 steps, towards 0.12 eV/Å. Atoms tagged 0 stayed where the potentials put them, and those tagged 2 moved as one body. The undoped stacks' and crystalline oxides' values were calculated beforehand in the DFT code, with the same PAW files. A threshold shift is the vacuum step of a blank, which is the same stack with a layer of HfO₂, less this stack's.", "check_against_measurements": "This method missed its check: for six elements, differences between mean shifts were 0.32 V off, where 0.25 was allowed and predicting no change gives 0.44. That supports a large change's direction, and not its size. The other quantities are unchecked.", "limits": "There is no silicon channel, gate metal or fixed charge, and the layer was put at the interface by hand. The potentials have no explicit long-range electrostatics. PET-MAD's energies favour large dipoles more than r²SCAN's do, so it probably exaggerates differences between layers. The slab's free faces can set its gap. The melt's height is fixed by an assumed volume for each oxide, which the added thickness mostly repeats.", "note": "This is one small glass. Its step scatters from glass to glass by 0.6 to 1.2 V, depending on the layer, so only the mean of many is a prediction. A state's shares are as the DFT code divides it among the atoms, and another division would give other shares.", "zero_of_the_shifts": "The blank only adds HfO₂ to HfO₂, which should shift nothing, yet its vacuum step lies 0.26 ± 0.05 V from that of the stack with no layer, for an unknown cause. So the zero of these shifts is unsure by about that much, and those from the blank were mostly more negative than the measured ones. This layer's mean shift is negative from the blank and positive from the stack with no layer, so the calculation doesn't show which way it moves a threshold.", "threshold_shift_of_all_cells_V": {"mean": -0.248, "standard_error": 0.075, "cells": 127, "mean_from_the_stack_with_no_layer": 0.017}, "r2SCAN": {"vacuum_step_hafnia_less_silica_eV": -1.232, "slab_gap_eV": 3.914, "highest_filled_state_shares": {"O": 0.94, "Si": 0.03, "Hf": 0.02, "Mg": 0.01, "B": 0.0}, "lowest_empty_state_shares": {"O": 0.4, "Si": 0.0, "Hf": 0.6, "Mg": 0.0, "B": 0.0}, "threshold_shift_V": -0.448, "largest_force_left_eV_per_angstrom": 0.08, "dopants": {"B": {"effective_coordination_number": 2.99, "oxygen_bond_angstrom": 1.37, "share_of_its_oxygens_on_Si": 0.33, "share_of_its_oxygens_on_Hf": 0.33}, "Mg": {"effective_coordination_number": 3.68, "oxygen_bond_angstrom": 1.995, "share_of_its_oxygens_on_Si": 0.35, "share_of_its_oxygens_on_Hf": 0.53}}, "Si_O_Si_bridges": 45, "oxygens_on_one_Si": 7, "O_O_bonds": 0}, "structure_from_the_learned_potentials": {"cell_angstrom": [10.5, 10.5, 29.0], "elements": "O O Si O O Si O Si Si O O O Si O O O O O O O O O O Si O O O O O Si Si O Si Si O O O O Si O O O O Si Si O Si Si Si O O Si Si O Si O O O Si O O O Si O Si O O Si O O O Si O O Hf O O O Hf O Hf O O O O O O Hf O O Hf O O O O O Hf O Hf O Hf O Hf O Hf Hf O Hf Hf Hf O Hf O O Hf O O Hf O Hf O Hf O O O O O O O O Hf Hf O Hf O O O O Hf O Hf O O O O Mg Mg Mg O O B O O Mg O O O Mg O B Mg", "tags": "10111001000001111011110001100110010111100010001010000010110100100001101012122121121112211211112112221122221222212121212211221221111211122221121211111111111111111", "positions_angstrom": [[6.721, 6.703, 11.24], [4.267, 9.809, 9.089], [2.042, 2.549, 10.777], [10.125, 4.415, 13.004], [0.496, 2.749, 11.308], [1.011, 0.326, 7.042], [6.202, 9.382, 7.169], [6.509, 10.466, 12.141], [4.406, 6.244, 7.511], [1.91, 1.123, 5.94], [3.037, 5.492, 7.901], [6.726, 3.792, 5.481], [10.164, 8.204, 6.929], [1.122, 6.612, 10.431], [9.993, 1.721, 13.55], [2.543, 0.378, 13.373], [8.346, 2.928, 11.876], [7.624, 4.59, 7.899], [2.207, 8.85, 10.399], [7.261, 0.603, 13.412], [2.97, 3.187, 11.924], [2.532, 1.088, 10.353], [8.337, 10.475, 8.159], [10.288, 6.881, 9.471], [7.386, 8.302, 9.208], [1.94, 3.791, 9.66], [7.448, 9.18, 11.651], [5.408, 3.419, 7.763], [9.9, 5.67, 8.465], [3.535, 9.673, 13.196], [5.251, 6.538, 11.869], [10.489, 1.35, 7.747], [3.357, 1.663, 6.467], [2.556, 7.484, 11.32], [8.288, 2.269, 6.828], [2.46, 5.767, 12.263], [2.707, 8.312, 12.724], [6.782, 8.725, 14.714], [7.687, 7.879, 10.719], [9.252, 4.658, 5.977], [2.946, 2.609, 7.748], [0.332, 9.541, 6.316], [4.112, 7.16, 10.877], [2.288, 4.052, 8.077], [7.985, 3.82, 6.509], [8.599, 2.178, 9.463], [7.478, 2.423, 10.619], [4.647, 9.438, 7.548], [2.748, 10.125, 9.617], [0.233, 6.815, 6.294], [1.908, 10.267, 8.266], [6.268, 4.406, 8.752], [8.918, 1.454, 8.066], [4.84, 5.424, 6.145], [3.519, 4.552, 12.621], [10.433, 8.205, 8.543], [4.941, 10.0, 12.311], [6.526, 3.657, 10.138], [7.622, 9.087, 7.823], [9.162, 7.156, 10.633], [4.16, 0.255, 6.695], [5.475, 5.844, 8.719], [9.843, 2.881, 12.49], [4.175, 7.852, 7.301], [10.364, 5.351, 6.933], [8.543, 8.26, 6.77], [1.026, 4.237, 7.076], [5.301, 8.058, 14.704], [5.214, 7.104, 13.386], [4.233, 2.712, 5.551], [6.595, 1.112, 10.946], [5.255, 3.833, 6.166], [0.013, 6.004, 17.831], [6.68, 0.734, 23.458], [6.965, 2.469, 19.46], [6.683, 4.234, 23.468], [1.429, 0.732, 23.459], [0.661, 0.668, 19.708], [2.724, 9.474, 23.09], [9.097, 8.868, 14.518], [6.874, 5.965, 19.348], [9.45, 2.482, 21.699], [5.654, 0.736, 19.839], [10.496, 2.522, 17.872], [5.802, 2.483, 17.732], [9.121, 7.734, 23.511], [6.728, 5.98, 21.507], [4.269, 3.969, 18.281], [5.561, 4.119, 19.934], [6.725, 9.484, 21.501], [1.302, 5.933, 19.356], [8.169, 1.233, 16.234], [3.277, 9.686, 18.41], [5.538, 7.829, 19.762], [6.729, 2.49, 21.505], [8.023, 6.705, 14.659], [9.342, 7.72, 18.216], [1.477, 5.978, 21.507], [2.727, 2.478, 23.093], [6.681, 7.735, 23.46], [7.008, 9.6, 19.306], [7.955, 4.188, 19.052], [7.976, 9.48, 23.085], [4.197, 9.476, 21.699], [0.063, 0.732, 21.985], [7.977, 2.48, 23.089], [8.217, 0.935, 19.219], [7.977, 5.981, 23.092], [2.725, 5.976, 23.094], [0.062, 7.731, 21.986], [3.87, 7.728, 23.517], [4.424, 0.741, 17.754], [3.875, 4.226, 23.519], [8.364, 4.252, 16.001], [5.311, 7.728, 21.989], [0.272, 7.708, 19.891], [4.199, 5.978, 21.706], [9.694, 0.596, 17.596], [1.428, 7.728, 23.462], [0.066, 4.231, 21.989], [2.67, 7.337, 18.82], [1.594, 9.29, 19.341], [9.121, 0.728, 23.51], [9.448, 9.482, 21.694], [4.159, 9.184, 14.645], [3.869, 0.723, 23.512], [1.479, 2.488, 21.506], [3.543, 1.061, 16.147], [0.198, 4.227, 19.922], [3.229, 2.102, 18.723], [4.495, 7.851, 18.014], [5.316, 4.23, 21.993], [5.216, 5.841, 18.155], [1.359, 2.609, 19.345], [2.606, 4.431, 19.23], [4.202, 2.48, 21.706], [1.475, 9.479, 21.503], [9.125, 4.229, 23.513], [5.311, 0.728, 21.987], [8.08, 7.758, 19.766], [8.91, 0.374, 14.59], [1.432, 4.231, 23.467], [0.133, 0.467, 15.816], [9.449, 5.981, 21.703], [7.803, 6.511, 17.612], [1.939, 0.85, 15.106], [6.996, 2.857, 16.048], [6.785, 5.802, 16.059], [8.36, 9.412, 17.75], [5.685, 4.224, 15.391], [8.003, 8.07, 14.609], [4.952, 4.949, 12.003], [3.577, 4.255, 14.182], [0.847, 4.996, 11.549], [5.127, 7.229, 16.083], [3.575, 4.277, 16.484], [5.694, 9.533, 17.746], [9.409, 4.302, 17.694], [0.325, 9.271, 17.861], [4.315, 4.259, 15.346], [9.084, 5.136, 14.474]]}, "structure_after_r2SCAN": {"cell_angstrom": [10.5, 10.5, 29.0], "elements": "O O Si O O Si O Si Si O O O Si O O O O O O O O O O Si O O O O O Si Si O Si Si O O O O Si O O O O Si Si O Si Si Si O O Si Si O Si O O O Si O O O Si O Si O O Si O O O Si O O Hf O O O Hf O Hf O O O O O O Hf O O Hf O O O O O Hf O Hf O Hf O Hf O Hf Hf O Hf Hf Hf O Hf O O Hf O O Hf O Hf O Hf O O O O O O O O Hf Hf O Hf O O O O Hf O Hf O O O O Mg Mg Mg O O B O O Mg O O O Mg O B Mg", "tags": "10111001000001111011110001100110010111100010001010000010110100100001101012122121121112211211112112221122221222212121212211221221111211122221121211111111111111111", "positions_angstrom": [[6.708, 6.672, 11.191], [4.267, 9.809, 9.089], [2.021, 2.507, 10.766], [10.207, 4.252, 13.06], [0.465, 2.63, 11.271], [1.011, 0.326, 7.042], [6.202, 9.382, 7.169], [6.512, 10.416, 12.159], [4.406, 6.244, 7.511], [1.91, 1.123, 5.94], [3.037, 5.492, 7.901], [6.726, 3.792, 5.481], [10.164, 8.204, 6.929], [1.117, 6.588, 10.432], [9.968, 1.544, 13.515], [2.61, 0.293, 13.42], [8.362, 2.896, 11.892], [7.624, 4.59, 7.899], [2.206, 8.814, 10.375], [7.218, 0.497, 13.482], [2.894, 3.168, 11.943], [2.553, 1.057, 10.363], [8.337, 10.475, 8.159], [10.288, 6.881, 9.471], [7.386, 8.302, 9.208], [1.924, 3.766, 9.659], [7.463, 9.148, 11.655], [5.408, 3.419, 7.763], [9.9, 5.67, 8.465], [3.581, 9.577, 13.208], [5.237, 6.468, 11.805], [10.489, 1.35, 7.747], [3.357, 1.663, 6.467], [2.551, 7.442, 11.296], [8.288, 2.269, 6.828], [2.454, 5.745, 12.251], [2.71, 8.262, 12.7], [6.792, 8.458, 14.754], [7.683, 7.858, 10.712], [9.252, 4.658, 5.977], [2.946, 2.609, 7.748], [0.332, 9.541, 6.316], [4.1, 7.118, 10.832], [2.288, 4.052, 8.077], [7.985, 3.82, 6.509], [8.599, 2.178, 9.463], [7.486, 2.405, 10.632], [4.647, 9.438, 7.548], [2.747, 10.101, 9.616], [0.233, 6.815, 6.294], [1.908, 10.267, 8.266], [6.268, 4.406, 8.752], [8.918, 1.454, 8.066], [4.84, 5.424, 6.145], [3.51, 4.526, 12.598], [10.433, 8.205, 8.543], [4.954, 9.922, 12.293], [6.538, 3.636, 10.129], [7.622, 9.087, 7.823], [9.161, 7.146, 10.627], [4.16, 0.255, 6.695], [5.475, 5.844, 8.719], [9.861, 2.75, 12.496], [4.175, 7.852, 7.301], [10.364, 5.351, 6.933], [8.543, 8.26, 6.77], [1.026, 4.237, 7.076], [5.292, 7.841, 14.713], [5.2, 6.96, 13.345], [4.233, 2.712, 5.551], [6.619, 1.089, 10.987], [5.255, 3.833, 6.166], [-0.036, 5.617, 17.847], [6.676, 0.333, 23.475], [6.944, 2.086, 19.471], [6.68, 3.832, 23.485], [1.425, 0.331, 23.475], [0.648, 0.268, 19.722], [2.721, 9.073, 23.106], [9.08, 8.651, 14.373], [6.829, 5.572, 19.352], [9.446, 2.08, 21.716], [5.648, 0.346, 19.859], [10.503, 2.123, 17.888], [5.797, 2.099, 17.723], [9.118, 7.332, 23.527], [6.724, 5.579, 21.523], [4.257, 3.577, 18.247], [5.53, 3.734, 19.931], [6.721, 9.082, 21.518], [1.265, 5.541, 19.361], [8.178, 0.902, 16.249], [3.279, 9.291, 18.486], [5.513, 7.418, 19.775], [6.726, 2.089, 21.521], [8.088, 6.467, 14.722], [9.302, 7.338, 18.241], [1.473, 5.577, 21.523], [2.723, 2.076, 23.109], [6.677, 7.334, 23.476], [6.988, 9.213, 19.324], [7.934, 3.798, 19.052], [7.973, 9.079, 23.101], [4.193, 9.075, 21.716], [0.059, 0.33, 22.001], [7.974, 2.078, 23.105], [8.197, 0.559, 19.22], [7.974, 5.579, 23.108], [2.722, 5.574, 23.11], [0.058, 7.329, 22.002], [3.866, 7.326, 23.533], [4.408, 0.356, 17.819], [3.871, 3.825, 23.535], [8.386, 3.926, 16.002], [5.307, 7.327, 22.005], [0.239, 7.322, 19.901], [4.196, 5.577, 21.722], [9.684, 0.209, 17.601], [1.425, 7.326, 23.478], [0.062, 3.83, 22.006], [2.625, 6.952, 18.815], [1.562, 8.89, 19.35], [9.118, 0.327, 23.526], [9.445, 9.081, 21.71], [4.207, 9.02, 14.631], [3.866, 0.321, 23.528], [1.476, 2.086, 21.522], [3.441, 0.693, 16.274], [0.197, 3.826, 19.944], [3.265, 1.723, 18.828], [4.458, 7.472, 18.034], [5.312, 3.829, 22.009], [5.177, 5.458, 18.132], [1.363, 2.216, 19.363], [2.54, 4.05, 19.087], [4.198, 2.079, 21.722], [1.472, 9.078, 21.519], [9.121, 3.828, 23.529], [5.307, 0.327, 22.003], [8.06, 7.364, 19.796], [8.928, 0.152, 14.561], [1.429, 3.829, 23.484], [0.11, 0.134, 15.8], [9.446, 5.58, 21.719], [7.734, 6.161, 17.637], [1.915, 0.551, 15.155], [6.998, 2.529, 16.019], [6.795, 5.507, 16.03], [8.34, 9.034, 17.773], [5.725, 3.938, 15.341], [8.02, 7.83, 14.595], [4.916, 4.878, 11.891], [3.633, 4.263, 14.155], [0.841, 4.938, 11.567], [5.063, 6.947, 16.048], [3.611, 3.809, 16.418], [5.68, 9.14, 17.774], [9.415, 3.882, 17.708], [0.312, 8.884, 17.853], [4.357, 3.998, 15.298], [9.18, 4.908, 14.575]]}, "run_times": ["melt and quench of 2 cells with the learned potential PET-MAD, 64 runs (161 atoms): 2,740 to 5,607 s each on 4 vCPUs (AMD EPYC, Intel Xeon).", "r²SCAN relaxation, 128 runs (161 atoms): 110 to 922 s each on 16 vCPUs (AMD EPYC, Intel Xeon).", "HSE06 single point, 4 runs (161 atoms): 529 to 701 s each on 16 vCPUs (AMD EPYC, Intel Xeon)."]}